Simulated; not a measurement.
{"formula": "Lu2PuO6", "space_group": "Immm", "property": "magnetic ground state among collinear orders", "method": {"name": "r²SCAN+U (U = 1 eV on Pu)", "program": "dft", "known_error": "Our tests don't give its error for the magnetic order of a compound of Np or Pu, and it can choose the wrong order, or give one to a crystal that really has none."}, "notes": ["The moments are spins alone, and a site's is that within a sphere whose radius is about 0.4 of its atom's shortest bond.", "A label such as O1 counts that element's sites, in the structure's order.", "The values with spin–orbit coupling rest on a further run, with no atom moved and the spins started along c. All the others leave it out. A small change in an actinide's spin doesn't show that the coupling matters little.", "The moments on plutonium are the spins alone, without the orbital moment, which opposes the spin and is usually as large or larger. The real moments on plutonium, and their order, may be quite different, or they may vanish.", "With spin–orbit coupling a gap in r²SCAN+U is usually too narrow, so it needn't be nearer the real one than the gap without."], "caution": "Some of these results are doubtful; see the notes after them.", "structure": {"cell": {"a": 3.818, "b": 5.253, "c": 10.784}, "sites": [["Lu", "4i", 0, 0, 0.3354], ["Pu", "2a", 0, 0, 0], ["O", "4h", 0, 0.2639, 0.5], ["O", "8l", 0, 0.2449, 0.1586]], "relaxed_in": "r²SCAN+U (U = 1 eV on Pu)", "starting_structure": "a guess, made by putting other elements into a structure that a learned potential had relaxed, and scaling its cell"}, "values": {"magnetic_order": "antiferromagnetic", "kind_of_order_is_decided_in_this_method": true, "net_moment_μB_per_formula_unit": 0.0, "site_moments_μB": {"Pu": [2.34, -2.34], "O1": [0.05, -0.05], "O2": [0.12, -0.12]}, "with_spin_orbit": {"sizes_of_spin_moments_μB": {"Pu": 2.14}}, "without_it_on_the_same_k_points": {"sizes_of_spin_moments_μB": {"Pu": 2.34}}, "list_of_orders": [{"order": "the ground state's order (spins opposed in none of the Pu–Pu pairs at 3.82 Å, all at 5.25 Å and half at 6.29 Å)", "energy_meV_per_magnetic_atom": -1.7}, {"order": "spins opposed in none of the Pu–Pu pairs at 3.82 Å, half at 5.25 Å and 1/4 at 6.29 Å", "energy_meV_per_magnetic_atom": -0.8}, {"order": "parallel spins", "energy_meV_per_magnetic_atom": 0}, {"order": "spins opposed in none of the Pu–Pu pairs at 3.82 Å, none at 5.25 Å and all at 6.29 Å", "energy_meV_per_magnetic_atom": 0.6}, {"order": "spins opposed in all of the Pu–Pu pairs at 3.82 Å, all at 5.25 Å and half at 6.29 Å", "energy_meV_per_magnetic_atom": 13.7}]}, "ground_state": {"method": "r²SCAN+U", "program": "dft", "energy_above_hull_meV_per_atom": 63}, "notes_on_the_results": {"notes": ["By their coarse meshes of k-points, the list's energies can be several meV off.", "Spins are parallel out to 3.82 Å, and opposed in all of the Pu–Pu pairs at 5.25 Å and in half at 6.29 Å. The spins form alternating (011) layers, 4.7 Å apart.", "This is the lowest state found from eight collinear starts. The list's distances and energies, per Pu, are from rougher runs with fewer k-points, on the structure relaxed from parallel spins. With the full k-points, and relaxed only where that promised a gain, this state lies 1.7 meV per Pu below parallel spins. Relaxing this order promised next to no gain, so its structure is the one to which the parallel start relaxed. The list leaves out further states, from +7.4 up.", "The electrons with a U may settle in several states, and this is the lowest that a search found in this cell."]}}